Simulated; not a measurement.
{"formula": "SrS3", "space_group": "P-42_1m", "property": "dielectric response", "method": {"name": "r²SCAN perturbation theory, at 0 K", "program": "dft", "known_error": "In our tests against measurements, in r²SCAN, electronic permittivities of main-group and closed-shell compounds were typically 4% too high (65 crystals), and static ones under 20 were 4% off (85, mostly measured at room temperature)."}, "notes": ["The indices and the reflectance, at normal incidence, hold well below the gap and above the vibrations, and the polarisability is by Clausius and Mossotti's relation. A single permittivity is a mean over directions, and the single index and the reflectance follow from the mean electronic permittivity. The principal indices are listed lowest first, and the birefringence is their spread.", "Tensors have x along a and y in the plane of a and b, and a Born tensor is that of the atom at its site's listed position, with a row for each direction of the field. An element's sites are numbered in the structure's order.", "The listed frequencies are harmonic, at Γ and transverse, with each degenerate set given once. Stability away from Γ wasn't calculated.", "The static permittivity is for a cell that keeps its shape, so it leaves out any part from a piezoelectric strain.", "The remaining notes are on the crystal's structure and ground state.", "The gap in r²SCAN is typically 20 to 30% too narrow, by our tests."], "caution": "Some of these results are doubtful; see the notes after them.", "values": {"static_permittivity": 13.2, "electronic_permittivity": 5.69, "ionic_permittivity": 7.51, "refractive_index": 2.39, "principal_refractive_indices": [2.288, 2.433, 2.433], "birefringence": 0.146, "reflectance_below_the_gap": 0.168, "electronic_polarisability_Å3_per_formula_unit": 13.1, "static_permittivity_tensor": [[14.2, 0, 0], [0, 14.2, 0], [0, 0, 11.3]], "electronic_permittivity_tensor": [[5.92, 0, 0], [0, 5.92, 0], [0, 0, 5.23]], "born_charges_e": [{"site": "Sr", "mean": 2.82, "tensor": [[2.88, 0.46, 0], [-0.46, 2.88, 0], [0, 0, 2.7]]}, {"site": "S1", "mean": 0.09, "tensor": [[-0.1, 1.13, 0], [1.13, -0.1, 0], [0, 0, 0.48]]}, {"site": "S2", "mean": -1.46, "tensor": [[-1.39, 0.07, -0.2], [0.07, -1.39, -0.2], [-0.02, -0.02, -1.59]]}], "infrared_active_frequencies_cm-1": [91, 98, 117, 149, 176, 210, 247, 446, 465], "permittivity_that_each_adds": [0.99, 2.98, 1.82, 0.94, 0.21, 0.28, 0.15, 0.06, 0.08], "other_optical_frequencies_cm-1": [79, 91, 177, 218, 236, 449], "highest_polar_longitudinal_frequency_cm-1": 471}, "structure": {"cell": {"a": 6.752, "c": 3.961}, "sites": [["Sr", "2a", 0, 0, 0], ["S", "2c", 0, 0.5, 0.1936], ["S", "4e", 0.1846, 0.6846, 0.4734]], "relaxed_in": "r²SCAN", "starting_structure": "a calculated one from the Materials Cloud three-dimensional crystals database, as copied in the data set Massive Atomic Diversity"}, "ground_state": {"method": "r²SCAN", "program": "dft", "energy_above_hull_meV_per_atom": 40, "magnetic_order": "none"}, "notes_on_the_results": {"notes": ["The k-mesh may be coarse for the vibrations. It wasn't refined further, since a small error in their forces would change the static permittivity by under 4%.", "Of the 7.51 that the ions add to the mean permittivity, 2.98 comes from the vibration at 98 cm⁻¹ (kinetic energy 63% Sr and 37% S), 1.82 from that at 117 cm⁻¹ (52% Sr and 48% S) and 0.99 from that at 91 cm⁻¹ (75% Sr and 25% S). The polar vibrations' mean frequency, weighted by what each adds and taken over inverse squares, is 110 cm⁻¹.", "The lowest optical vibration's kinetic energy is 96% Sr, and the highest one's 100% S.", "The remaining notes are on the crystal's structure and ground state.", "Another structure of this formula, one from the Materials Project in space group Aea2, lies 7 meV per atom below the crystal."]}, "run_times": {"this_property": ["r²SCAN DFPT Γ-point phonons, permittivity and Born charges with their ground state (8 atoms, 80 k-points, further k-points of its own for the field's response): 18 s on 16 vCPUs (AMD EPYC)."]}}